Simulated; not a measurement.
{"formula": "MnIr4CuGa2", "space_group": "P4/mmm", "property": "relaxed structure and formation energy", "method": {"name": "r²SCAN", "program": "our DFT code", "known_error": "On magnetic metals in our tests, it missed measured formation enthalpies by 0.08 eV per atom and volumes by 2% on average. Its competing phases and elements may have used any of our builds. Put on one zero, their energies agreed within 0.13 meV per atom in nine of ten, but about one magnetic run in fifty ended in another state."}, "notes": ["A learned potential took the relaxation's first steps, and DFT finished it. No distortion of lower symmetry was looked for, except any that an order of spins or orbitals brings, so the crystal may be unstable against one.", "The values with spin–orbit coupling rest on a further run, with no atom moved and the spins started along c. All the others leave it out. In our tests on six compounds, our DFT code and VASP differed by 0.01 eV per atom on average in the coupling's effect on the formation energy.", "The hull is built from a list of measured and predicted phases of these elements, in the same method. Most of those were relaxed by a learned potential and then loosely by DFT, which in a few left the potential's cell as it was.", "In our tests the cohesive energies of 22 transition metals missed by 0.4 eV per atom on average, and a compound carries its elements' errors in proportion.", "The states at the Fermi level are averaged over about 0.1 eV.", "A label such as Ga1 counts that element's sites, in the structure's order.", "Our list of phases has no other structure of this formula, so none was compared.", "r²SCAN can give a metal moments that are too large, or that the real one lacks, and can choose the wrong order."], "values": {"formation_energy_eV_per_atom": -0.349, "energy_above_hull_meV_per_atom": 23, "cohesive_energy_eV_per_atom": 5.51, "band_gap_eV": 0.0, "states_at_fermi_level_per_eV_per_atom": 0.44, "unenhanced_sommerfeld_coefficient_mJ_per_K2_per_mol_of_atoms": 1.03, "density_g_per_cm3": 15.74, "volume_Å3_per_atom": 13.54, "magnetic_order": "antiferromagnetic", "kind_of_order_is_decided_in_this_method": true, "net_moment_μB_per_formula_unit": 0.0, "formation_energy_with_spin_orbit_eV_per_atom": -0.328, "band_gap_with_spin_orbit_eV": 0.0, "states_at_fermi_level_with_spin_orbit_per_eV_per_atom": 0.48, "dimensions_of_bonding": 3, "is_polar": false, "nearest_neighbours_Å": {"Ir–Cu": 2.6, "Ir–Ga": 2.6, "Mn–Ir": 2.6}, "neighbours": {"Mn": "8 Ir at 2.60 Å and 6 Ga at 3.00 Å", "Ir": "2 Cu at 2.60 Å, 4 Ga at 2.60 Å, 2 Mn at 2.60 Å and 6 Ir (1 at 2.99, 4 at 3.00 and 1 at 3.02 Å)", "Cu": "8 Ir at 2.60 Å and 6 Ga at 3.00 Å", "Ga1": "8 Ir at 2.60 Å, 2 Mn at 3.00 Å and 4 Cu at 3.00 Å", "Ga2": "8 Ir at 2.60 Å, 2 Cu at 3.00 Å and 4 Mn at 3.00 Å"}, "lowest_mixture_of_other_formulas": [{"formula": "MnIr4Ga3", "space_group": "I4/mmm", "share_of_atoms": 0.583, "formation_energy_eV_per_atom": -0.489, "structure_is_by_analogy": true}, {"formula": "MnIr7", "space_group": "Fm-3m", "share_of_atoms": 0.167, "formation_energy_eV_per_atom": -0.144, "structure_is_from": "Alexandria"}, {"formula": "Ir2MnGa", "space_group": "Fm-3m", "share_of_atoms": 0.125, "formation_energy_eV_per_atom": -0.503, "structure_is_from": "the Materials Project"}, {"formula": "Cu", "share_of_atoms": 0.125}], "energy_above_that_mixture_meV_per_atom": 23}, "structure": {"cell": {"a": 4.248, "c": 6.001}, "sites": [["Mn", "1a", 0, 0, 0], ["Ir", "4i", 0, 0.5, 0.2512], ["Cu", "1d", 0.5, 0.5, 0.5], ["Ga", "1b", 0, 0, 0.5], ["Ga", "1c", 0.5, 0.5, 0]], "relaxed_in": "r²SCAN", "before_relaxation": {"source": "a calculated one from the Open Quantum Materials Database", "space_group": "P4/mmm", "cell": {"a": 4.274, "c": 6.05}, "sites": [["Mn", "1a", 0, 0, 0], ["Ir", "4i", 0, 0.5, 0.2499], ["Cu", "1d", 0.5, 0.5, 0.5], ["Ga", "1b", 0, 0, 0.5], ["Ga", "1c", 0.5, 0.5, 0]]}}, "notes_on_the_results": {"notes": ["The formation energy is relative to antiferromagnetic δ-Mn (lower in r²SCAN than its usual form), fcc Ir, fcc Cu and α-Ga."]}, "run_times": {"relaxation_and_ground_state": ["The learned potential PET-OMat, first guess at the structure, which DFT may not use (8 atoms): 8 s on 4 vCPUs (Intel Xeon).", "Our DFT code, r²SCAN single point, 9 runs (spin-polarised): from 9 s (8 atoms, 96 k-points) to 37 s (16 atoms, 200 k-points, light settings) on 4 vCPUs (AMD EPYC), summing to 3.2 min.", "Our DFT code, r²SCAN single point, 4 runs (16 atoms, spin-polarised): from 14 s (250 k-points, light settings) to 31 s (384 k-points) on 16 vCPUs (AMD EPYC), summing to 75 s.", "Our DFT code, r²SCAN relaxation, 2 runs (spin-polarised): 15 s (8 atoms, 360 k-points, 5 steps) and 23 s (16 atoms, 180 k-points, 4 steps) on 16 vCPUs (AMD EPYC).", "Our DFT code, r²SCAN single point with band energies (16 atoms, 384 k-points, bands at 168 k-points, spin-polarised): 62 s on 16 vCPUs (AMD EPYC).", "Our DFT code, r²SCAN single point with density of states (16 atoms, 96 k-points, 768-point k-mesh for the density of states, spin-polarised): 24 s on 16 vCPUs (AMD EPYC).", "Our DFT code, r²SCAN+SOC single point with density of states (16 atoms, 96 k-points, 768-point k-mesh for the density of states): 1.9 min on 16 vCPUs (AMD EPYC).", "Together these used 97 vCPU-minutes."]}}